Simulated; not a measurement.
{"formula": "Cs2AmCl4", "space_group": "I4/mmm", "property": "Bader charges", "method": {"name": "r²SCAN+rVV10, with Bader's analysis of the density", "program": "our DFT code", "known_error": "In our tests on over 100 crystals, our DFT code's and VASP's mean charges of an element differed by 0.01 e in the median, and by about 0.3 e at most, in perchlorates, where our DFT code's match a calculation with all the electrons."}, "notes": ["A Bader charge is not an oxidation state: in a salt it's usually smaller, and in an alloy it also counts how the atoms share the space.", "Our own script averages the atoms' charges, and gives any maximum of the density on a bond between two like atoms of a non-metal or metalloid to those atoms.", "The values leave out spin–orbit coupling.", "The remaining notes are on the crystal's structure and ground state.", "Nearly all the compounds of Am from which the hull is built are copies of like elements' compounds, so a missing competing phase is likelier than usual.", "In our tests against measurement, r²SCAN bound trivalent americium too weakly, by about 0.8 eV for each Am atom, and tetravalent by 0.4. So it can make americium divalent where it really isn't.", "r²SCAN puts the filled 5f levels of americium too high and the empty ones too low, so the real gap may be much wider than r²SCAN's, as it was by 1.5 to 2 eV in our tests of three dioxides.", "The ground state's two gaps alone don't show whether spin–orbit coupling has inverted the bands.", "With spin–orbit coupling a gap in r²SCAN+rVV10 is usually too narrow, unless the bands are inverted, so it needn't be nearer the real one than the gap without.", "r²SCAN+rVV10 can choose the wrong magnetic order, or give one to a crystal that really has none."], "caution": "The crystal's structure or ground state is in some doubt; see the notes after the results.", "values": {"mean_charges_e": {"Cs": 0.88, "Am": 1.54, "Cl": -0.82}, "mean_basin_volumes_Å3": {"Cs": 40.8, "Am": 22.0, "Cl": 36.4}}, "structure": {"cell": {"a": 5.547, "c": 17.234}, "sites": [["Cs", "4e", 0, 0, 0.3595], ["Am", "2a", 0, 0, 0], ["Cl", "4c", 0, 0.5, 0], ["Cl", "4e", 0, 0, 0.1643]], "relaxed_in": "r²SCAN+rVV10", "starting_structure": "a calculated one, made by putting other elements into a structure from the Materials Project or the Crystallography Open Database, with its cell estimated from like compounds, by learned potentials and a fit to DFT's volumes"}, "ground_state": {"method": "r²SCAN+rVV10", "program": "our DFT code", "energy_above_hull_meV_per_atom": 39, "magnetic_order": "ferromagnetic", "kind_of_order_is_decided_in_this_method": false}, "notes_on_the_results": {"notes": ["The basins leave out 6% of the cell, where the density is under 0.001 electrons per bohr³.", "The remaining notes are on the crystal's structure and ground state.", "The magnetic order is undecided, since the lowest states are too close to rank with confidence."]}, "run_times": {"this_property": ["Our DFT code, r²SCAN+rVV10 single point with Bader charges (7 atoms, 200 k-points, spin-polarised): 79 s on 4 vCPUs (Intel Xeon)."]}}